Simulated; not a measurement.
{"formula": "Y6P5S", "space_group": "C2/m", "property": "optical response and colour of a metal", "method": {"name": "r²SCAN", "program": "dft", "known_error": "In our tests on 21 metals, its reflectance near 633 nm missed the measured one by 4 percentage points in the median, but by 19 to 28 in copper, TiN and AuAl₂, and in an earlier test by 38 in VN."}, "notes": ["The spectrum is that of independent particles, without local fields or spin–orbit coupling. The free electrons' damping isn't calculated, but taken as 0.1 eV. The transitions between bands are smeared by 0.1 eV, and their lifetimes, which would smooth peaks and dips, are left out.", "A reflectance is a flat surface's at normal incidence, and the colour is that of its mirror reflection in daylight. They and ε are means over polarisations. The film is free-standing and has that mean ε, and the sunlight is AM1.5G. The sphere is far smaller than the wavelength, and a value for a range is a mean over photon energy.", "The lowest plasmon is taken as the first energy at which ε₁ rises through zero with an ε₂ under 2, or under 5 if that zero is sharp. The strongest peak of energy loss can lie far higher."], "structure": {"cell": {"a": 6.927, "b": 11.998, "c": 6.93, "beta": 109.44}, "sites": [["Y", "4i", 0.247, 0, 0.7528], ["Y", "8j", 0.2472, 0.1687, 0.2476], ["P", "2a", 0, 0, 0], ["P", "4g", 0, 0.3345, 0], ["P", "4h", 0, 0.1669, 0.5], ["S", "2d", 0, 0.5, 0.5]], "relaxed_in": "r²SCAN", "starting_structure": "a calculated one from the Alexandria database"}, "values": {"unscreened_plasma_energy_of_free_electrons_eV": 3.48, "polarisation_of_plasmon_and_onset": "none, as they are those of the mean ε", "lowest_plasmon_eV": 1.07, "interband_onset_eV": null, "width_of_clear_window_above_plasmon_eV": 0.51, "reflectance_percent": {"450 nm": 33, "550 nm": 33, "633 nm": 33, "650 nm": 33}, "permittivity_at_633_nm": {"ε1": 10, "ε2": 7.1}, "interband_ε2": {"0.5 eV": 0.62, "0.75 eV": 0.2, "1 eV": 0.1, "1.25 eV": 0.06, "1.5 eV": 0.36, "2 eV": 7.0, "3 eV": 8.3, "5 eV": 8.4}, "colour_CIELAB": {"L*": 64, "a*": 0, "b*": 0, "C*": 0}, "sunlight_absorbed_by_an_opaque_piece_percent": 64, "daylight_through_a_10_nm_film_percent": 45, "width_of_hyperbolic_range_eV": 0.0, "absorption_of_a_small_sphere_in_water_um2_per_um3": {"400 to 700 nm": 10, "700 to 1350 nm": 8.2}, "mean_interband_ε2_from_800_to_2500_nm": 0.19}, "ground_state": {"method": "r²SCAN", "program": "dft", "energy_above_hull_meV_per_atom": 0, "magnetic_order": "none"}, "notes_on_the_results": {"notes": ["With the transitions between bands, the lowest plasmon lies at 1.07 eV, where the mean ε₁ rises through zero and ε₂, with the free electrons' part, is 1.1.", "Up to 8 eV, the mean ε₂ of the transitions between bands has a local peak of 8.8 at 4.6 eV. It is already over 1 at 0.3 eV, the lowest energy that is looked at, so no onset is given. But it falls under 1 higher up. Counting only energies below 5 eV, it stays there longest from 0.44 eV, and that stretch ends at 1.58 eV. It stays under 1 from the plasmon up to 1.58 eV, which is a clear window of 0.51 eV.", "Between 0.5 and 5 eV, a small sphere of it in water absorbs with its most prominent peak at 0.94 eV, where its cross-section for each volume is 65 μm² per μm³ and ε is −3.6 + 1.5i. The sphere's plasmon needs ε₁ near −3.5 and a small ε₂."]}, "run_times": {"this_property": ["r²SCAN single point with independent-particle optics (12 atoms, 240 k-points, 120-point k-mesh for the optics, 158 bands, k·p interpolation between the k-points): 52 s on 16 vCPUs (AMD EPYC)."]}}